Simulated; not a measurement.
{"formula": "Pt3Cu2Ga", "space_group": "Cmmm", "property": "plasma frequency and Fermi velocity", "method": {"name": "r²SCAN", "program": "The DFT code and BoltzTraP2 26.3.1", "known_error": "In our tests on 28 metals, its plasma frequencies missed the measured ones by 13% in the median and were mostly too high, most of all in the magnets Fe and FeSn, at 1.7 and 2.6 times the measured."}, "notes": ["BoltzTraP2 interpolated the bands from 1428 irreducible k-points. The sums over the Fermi surface are at 300 K, without spin–orbit coupling. The plasma frequency is Drude's, unscreened. All electrons are taken to have one mean free path λ, which isn't calculated. Correlations that make electrons heavier are left out."], "structure": {"cell": {"a": 3.986, "b": 11.99, "c": 6.918}, "sites": [["Pt", "4k", 0, 0, 0.2433], ["Pt", "8n", 0, 0.3322, 0.256], ["Cu", "2b", 0.5, 0, 0], ["Cu", "2c", 0.5, 0, 0.5], ["Cu", "4i", 0, 0.1691, 0], ["Ga", "4j", 0, 0.1571, 0.5]], "relaxed_in": "r²SCAN", "starting_structure": "a calculated one from the Alexandria database"}, "values": {"plasma_frequency_eV": 6.19, "rms_fermi_velocity_1e5_m_per_s": 8.0, "resistivity_times_mean_free_path_1e-16_ohm_m2": 10.8, "lowest_plasma_frequency_eV": 5.39, "highest_plasma_frequency_eV": 6.97, "resistivity_times_mean_free_path_along_best_axis_1e-16_ohm_m2": 9.15, "resistivity_times_mean_free_path_along_worst_axis_1e-16_ohm_m2": 13.0}, "ground_state": {"method": "r²SCAN", "program": "dft", "energy_above_hull_meV_per_atom": 12, "magnetic_order": "none"}, "notes_on_the_results": {"notes": ["The plasma frequency is 6.97 eV along c, 6.12 along a and 5.39 along b, with a root mean square of 6.19. On their own k-mesh, these sums have 0.32 states per eV and atom at the Fermi level.", "The resistivity times λ is 9.15 × 10⁻¹⁶ Ω m² along c, 11.0 along a and 13.0 along b, with a harmonic mean of 10.8.", "The remaining notes are on the crystal's structure and ground state.", "The crystal lies 12 meV per atom above another structure of this formula, one from our own calculations in space group C2/m."]}, "run_times": {"this_property": ["r²SCAN single point with band energies, 8 runs (12 atoms, 300 k-points): from 12 s (bands at 88 k-points) to 60 s (bands at 320 k-points) on 16 vCPUs, summing to 3.8 min.", "BoltzTraP2, band interpolation and Boltzmann transport, 4 runs (12 atoms, 7 bands): from 9 s (88 irreducible k-points) to 16 s (1,428 irreducible k-points) on 4 vCPUs (Intel Xeon), summing to 48 s.", "Together these used 63 vCPU-minutes."]}}